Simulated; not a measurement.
{"formula": "ZrBi", "space_group": "Cmcm", "property": "surface energy and work function", "of": {"face": "(0 0 1)", "termination": "Bi, with Zr at 0.86 Å beneath it as cut"}, "method": {"name": "r²SCAN on a slab", "program": "dft", "known_error": "In our r²SCAN tests, work functions were 0.2 eV too low on average and up to 0.7 (37 faces of 16 crystals), and five elements' mean surface energies within 21% of measurement; compounds' are untested."}, "notes": ["The surface stress is rough: in our test on one face of a metal, it went from 0.8 to 1.9 N/m with the mesh and the thickness.", "The cut breaks 19.0 Zr–Bi (3.10 Å), 14.2 Bi–Bi (3.38 Å) and 4.7 Zr–Zr (3.51 Å) bonds per nm², for the two new faces together.", "The slab is bare and stoichiometric. A learned potential (PET-OMat) chose its cut and starting positions, from which r²SCAN relaxed it. A reconstruction may have been missed, and no other thickness was tried.", "The values leave out spin–orbit coupling."], "values": {"surface_energy_J_per_m2": 1.02, "work_function_eV": 4.49, "tensile_surface_stress_averaged_over_directions_N_per_m": 2.4, "outer_atoms_move_out_from_slab_middle_A": {"Bi": 0.09}}, "structure": {"cell": {"a": 3.883, "b": 10.844, "c": 14.461}, "sites": [["Zr", "4c", 0, 0.1122, 0.25], ["Zr", "8f", 0, 0.4287, 0.109], ["Bi", "4c", 0, 0.8261, 0.25], ["Bi", "8f", 0, 0.141, 0.0499]], "relaxed_in": "r²SCAN", "starting_structure": "a measured one from the Crystallography Open Database", "slab": {"atoms": 12, "thickness_A": 14.5, "surface_cell": {"a": 3.88, "b": 5.76, "gamma": 70.3}}}, "ground_state": {"method": "r²SCAN", "program": "dft", "energy_above_hull_meV_per_atom": 0, "magnetic_order": "none"}, "run_times": {"this_property": ["The learned potential PET-OMat, first guess at the structure, which DFT may not use (12 atoms): 10 s on 4 vCPUs (AMD EPYC).", "The learned potential PET-OMat, screening and relaxations of candidate slabs, 3 runs (at most 112 atoms): from 25 s (1 face) to 4.0 min (14 faces) on 16 vCPUs, summing to 5.5 min.", "r²SCAN relaxation in a fixed cell, 3 runs (cell with vacuum): from 27 s (12 atoms, 100 k-points, 6 steps) to 73 s (36 atoms, 30 k-points, 5 steps) on 16 vCPUs (AMD EPYC), summing to 2.2 min.", "r²SCAN single point, 6 runs: from 17 s (12 atoms, 196 k-points, cell with vacuum) to 76 s (36 atoms, 56 k-points, cell with vacuum) on 16 vCPUs (AMD EPYC), summing to 4.3 min.", "Together these used 3.2 vCPU-hours.", "These runs were for 3 cuts of its faces together."]}}